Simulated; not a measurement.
{"formula": "Ag15In4Ga", "space_group": "P4/mmm", "property": "optical response and colour of a metal", "method": {"name": "r²SCAN", "program": "dft", "known_error": "In our tests on 21 metals, its reflectance near 633 nm missed the measured one by 4 percentage points in the median, but by 19 to 28 in copper, TiN and AuAl₂, and in an earlier test by 38 in VN."}, "notes": ["The spectrum is that of independent particles, without local fields or spin–orbit coupling. The free electrons' damping isn't calculated, but taken as 0.1 eV. The transitions between bands are smeared by 0.1 eV, and their lifetimes, which would smooth peaks and dips, are left out.", "A reflectance is a flat surface's at normal incidence, and the colour is that of its mirror reflection in daylight. They and ε are means over polarisations. The film is free-standing and has that mean ε, and the sunlight is AM1.5G. The sphere is far smaller than the wavelength, and a value for a range is a mean over photon energy.", "r²SCAN puts the filled d bands of Ag too high, so any transitions from them begin too low, in a true metal by some tenths of an eV.", "The lowest plasmon is taken as the first energy at which ε₁ rises through zero with an ε₂ under 2, or under 5 if that zero is sharp."], "structure": {"cell": {"a": 4.179, "c": 20.701}, "sites": [["Ag", "1a", 0, 0, 0], ["Ag", "2e", 0, 0.5, 0.5], ["Ag", "2g", 0, 0, 0.1953], ["Ag", "2g", 0, 0, 0.3986], ["Ag", "4i", 0, 0.5, 0.0944], ["Ag", "4i", 0, 0.5, 0.297], ["In", "2h", 0.5, 0.5, 0.1957], ["In", "2h", 0.5, 0.5, 0.3985], ["Ga", "1c", 0.5, 0.5, 0]], "relaxed_in": "r²SCAN", "starting_structure": "a calculated one from the Alexandria database"}, "values": {"unscreened_plasma_energy_of_free_electrons_eV": 7.95, "least_unscreened_plasma_energy_over_polarisations_eV": 7.65, "polarisation_of_plasmon_and_onset": "none, as they are those of the mean ε", "lowest_plasmon_eV": null, "interband_onset_eV": null, "reflectance_percent": {"450 nm": 68, "550 nm": 86, "633 nm": 87, "650 nm": 87}, "permittivity_at_633_nm": {"ε1": -21, "ε2": 7.6}, "interband_ε2": {"0.5 eV": 28, "0.75 eV": 26, "1 eV": 25, "1.25 eV": 20, "1.5 eV": 16, "2 eV": 6.3, "3 eV": 5.9, "5 eV": 3.6}, "plasmonic_quality_−ε1/ε2_at_633_nm": 2.8, "colour_CIELAB": {"L*": 94, "a*": -4, "b*": 12, "C*": 13}, "sunlight_absorbed_by_an_opaque_piece_percent": 15, "daylight_through_a_10_nm_film_percent": 39, "width_of_hyperbolic_range_eV": 0.0, "absorption_of_a_small_sphere_in_water_um2_per_um3": {"400 to 700 nm": 22, "700 to 1350 nm": 1.6}, "mean_interband_ε2_from_800_to_2500_nm": 22}, "ground_state": {"method": "r²SCAN", "program": "dft", "energy_above_hull_meV_per_atom": 19, "magnetic_order": "none"}, "notes_on_the_results": {"notes": ["The free electrons' plasma energy is 7.95 eV (8.1 across c and 7.6 along c). The mean ε₁ first rises through zero at 7.90 eV, but with an ε₂ of 2.2 that is too damped to count as a plasmon. With such a loss a zero counts only if its width is under a fifth of its energy, and this one's width is more than that energy. The mean ε has no plasmon up to 22 eV.", "Up to 8 eV, the mean ε₂ of the transitions between bands has a local peak of 5.9 at 3.0 eV. It is already over 1 at 0.3 eV, the lowest energy that is looked at, so no onset is given.", "The absorption of a small sphere of it in water has no strong, clear peak between 0.5 and 5 eV, but rises to 103 μm² per μm³ by 5 eV. The sphere's plasmon needs ε₁ near −3.5 and a small ε₂."]}, "run_times": {"this_property": ["r²SCAN single point with independent-particle optics (20 atoms, 256 k-points, 128-point k-mesh for the optics, 288 bands, k·p interpolation between the k-points): 82 s on 16 vCPUs (Intel Xeon)."]}}